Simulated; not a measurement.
{"formula": "Y3ScIn12", "space_group": "P4/mmm", "property": "surface energy and work function", "of": {"face": "(0 0 1)", "terminations": ["2 In, with ScIn at 2.19 Å beneath it as cut", "YIn, with 2 In at 2.31 Å, YIn at 4.64 Å, 2 In at 6.96 Å and YIn at 9.27 Å beneath it as cut"]}, "method": {"name": "r²SCAN on a slab", "program": "dft", "known_error": "In our r²SCAN tests, work functions were 0.2 eV too low on average and up to 0.7 (37 faces of 16 crystals), and five elements' mean surface energies within 21% of measurement; compounds' are untested."}, "notes": ["The surface stress is rough: in our test on one face of a metal, it went from 0.8 to 1.9 N/m with the mesh and the thickness.", "The cut breaks 19.0 In–In (3.29 Å) and 19.0 Y–In (3.26 Å) bonds per nm², for the two new faces together.", "The slab's two sides differ, so its energy and stress are their means, and any pair of numbers is in the order of the terminations.", "The slab is bare and stoichiometric. A learned potential (PET-OMat) chose its cut and starting positions, from which r²SCAN relaxed it, with its middle held. A reconstruction may have been missed, and no other thickness was tried."], "structure": {"cell": {"a": 4.585, "c": 18.319}, "sites": [["Y", "1a", 0, 0, 0], ["Y", "2g", 0, 0, 0.2539], ["Sc", "1b", 0, 0, 0.5], ["In", "1c", 0.5, 0.5, 0], ["In", "1d", 0.5, 0.5, 0.5], ["In", "2h", 0.5, 0.5, 0.2522], ["In", "4i", 0, 0.5, 0.1267], ["In", "4i", 0, 0.5, 0.3806]], "relaxed_in": "r²SCAN", "starting_structure": "a calculated one from the Alexandria database", "slab": {"atoms": 16, "thickness_A": 18.3, "surface_cell": {"a": 4.59, "b": 4.59, "gamma": 90.0}}}, "values": {"mean_surface_energy_J_per_m2": 0.82, "work_function_eV": [4.25, 3.31], "mean_tensile_surface_stress_averaged_over_directions_N_per_m": 1.7, "outer_atoms_move_out_from_slab_middle_A": [{"In": 0.12}, {"In": 0.04, "Y": -0.1}]}, "ground_state": {"method": "r²SCAN", "program": "dft", "energy_above_hull_meV_per_atom": 1, "magnetic_order": "none"}, "notes_on_the_results": {"notes": ["Another cut of this face gives 0.84 J/m², as the mean of its two sides."]}, "run_times": {"this_property": ["The learned potential PET-OMat, first guess at the structure, which DFT may not use (16 atoms): 7 s on 4 vCPUs (AMD EPYC).", "The learned potential PET-OMat, screening and relaxations of candidate slabs, 4 runs: from 26 s (at most 112 atoms, 1 face) to 3.3 min (at most 112 atoms, 14 faces) on 16 vCPUs, summing to 5.4 min.", "r²SCAN relaxation in a fixed cell, 4 runs (cell with vacuum): from 16 s (16 atoms, 64 k-points, 5 steps) to 3.2 min (64 atoms, 12 k-points, 6 steps) on 16 vCPUs, summing to 4.5 min.", "r²SCAN single point, 7 runs: from 13 s (16 atoms, 144 k-points, cell with vacuum) to 1.8 min (48 atoms, 36 k-points, cell with vacuum) on 16 vCPUs, summing to 5.5 min.", "Together these used 4.1 vCPU-hours.", "These runs were for 4 cuts of its faces together."]}}